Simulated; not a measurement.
{"formula": "Mg3In2S6", "space_group": "R3", "property": "band gap", "method": {"name": "HSE06, without phonons or spin–orbit coupling, but for the values that name the coupling", "program": "dft", "known_error": "In our tests on 150 semiconductors to which it gave 1 to 4 eV, HSE06 missed the measured gap by 0.3 eV on average, and was up to about 1 eV too narrow in ionic ones."}, "structure": {"cell": {"a": 6.942, "c": 19.256}, "sites": [["Mg", "9b", 0.0017, 0.321, 0], ["In", "3a", 0, 0, 0.1631], ["In", "3a", 0, 0, 0.5002], ["S", "3a", 0, 0, 0.294], ["S", "3a", 0, 0, 0.6294], ["S", "3a", 0, 0, 0.9594], ["S", "9b", 0.0149, 0.3456, 0.4613]], "relaxed_in": "r²SCAN+rVV10", "starting_structure": "a calculated one, made by putting other elements into a structure from the Materials Project or the Crystallography Open Database and relaxing it with the learned potential PET-OMat"}, "values": {"band_gap_eV": 2.69, "gap_type": "direct", "valence_top_at": "Γ", "conduction_bottom_at": "Γ", "least_direct_gap_eV": 2.69, "band_gap_with_spin_orbit_eV": 2.69}, "ground_state": {"method": "r²SCAN+rVV10", "program": "dft", "energy_above_hull_meV_per_atom": 78, "band_gap_eV": 2.06, "magnetic_order": "none"}, "notes_on_the_results": {"notes": ["Spin–orbit coupling doesn't change the gap in r²SCAN on this structure, and so is taken not to change HSE06's."]}, "run_times": {"this_property": ["HSE06 single point with band energies (11 atoms, 50 k-points, bands at 2 k-points): 20 s on 16 vCPUs (AMD EPYC).", "r²SCAN single point, 2 runs (11 atoms): 7 s (50 k-points) and 15 s (162 k-points) on 4 vCPUs.", "r²SCAN single point with band energies, 2 runs (11 atoms, 50 k-points): 7 s (bands at 3 k-points) and 25 s (bands at 40 k-points) on 4 vCPUs (AMD EPYC).", "r²SCAN+SOC single point with band energies (11 atoms, 50 k-points, with a search for the band edges over many further k-points): 21 s on 16 vCPUs (AMD EPYC).", "Together these used 15 vCPU-minutes.", "Of these, the runs added for a study of the band edges with spin–orbit coupling (methods run: r²SCAN, r²SCAN+SOC) used 9.2 vCPU-minutes.", "A calculation may also rest on runs that weren't added for it."]}}